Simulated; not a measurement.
{"formula": "Li3Hg", "space_group": "Fm-3m", "property": "electron–phonon coupling and superconductivity", "method": {"name": "Harmonic phonons and their coupling to the electrons by linear response in PBEsol, with spin–orbit coupling, and then the isotropic Eliashberg equations, with an assumed μ* of 0.13, the conventional value (arXiv:cond-mat/9604124), which we take at the phonons' root mean square energy", "program": "dft", "known_error": "In our tests on 11 heavy superconductors it gave 0.4 to 3.4 times the measured transition temperatures, and typically 0.8 times."}, "notes": ["The mesh of phonons stands for a supercell 14 Å wide. The electrons' smearing of 0.4 eV, with which the phonons were calculated, can hide a weak charge-density wave. For the sums over the Fermi surface, the phonons and their coupling were interpolated onto a much denser mesh.", "Our own script gets the gap at 0 K, which is Δ and not 2Δ, from the isotropic transition by Mitrović's fit, the coherence length from that gap, and the penetration depth from λ and the plasma energy, as means over directions for a crystal without defects.", "It's in PBEsol since we don't run r²SCAN's linear response with spin–orbit coupling."], "caution": "Some of these results are doubtful; see the notes after them.", "values": {"electron_phonon_coupling_lambda": 0.73, "lambda_by_the_element_that_moves": {"Li": 0.26, "Hg": 0.47}, "three_lowest_branches_share_of_lambda_percent": 67, "most_strongly_coupled_share_of_the_zone_that_gives_half_of_lambda_percent": 39, "superconducting_temperature_K": 2.0, "superconducting_temperature_at_other_mu_star_K": {"0.10": 2.8, "0.16": 1.4}, "superconducting_temperature_anisotropic_K": 2.2, "superconducting_temperature_by_mcmillans_formula_K": 2.6, "superconducting_temperature_by_allen_and_dynes_formula_K": 2.7, "superconducting_gap_meV": 0.32, "gap_spread_percent": 33, "london_penetration_depth_nm": 41, "coherence_length_nm": 300, "sommerfeld_coefficient_with_phonon_enhancement_mJ_per_K2_per_mol_of_formula_units": 6.9, "states_of_both_spins_at_fermi_level_per_eV_per_atom": 0.42, "plasma_energy_eV": 6.3, "root_mean_square_fermi_speed_1e6_m_per_s": 0.78, "coupling_weighted_logarithmic_mean_phonon_energy_meV": 7.5, "coupling_weighted_root_mean_square_phonon_energy_meV": 18, "lambda_times_mean_square_phonon_energy_meV2": 240, "phonon_energy_below_which_half_of_lambda_lies_meV": 5.2, "highest_phonon_energy_meV": 48}, "structure": {"cell": {"a": 6.504}, "sites": [["Li", "4a", 0, 0, 0], ["Li", "8c", 0.25, 0.25, 0.25], ["Hg", "4b", 0.5, 0.5, 0.5]], "relaxed_in": "r²SCAN", "starting_structure": "a measured one from the Crystallography Open Database"}, "ground_state": {"method": "r²SCAN", "program": "dft", "energy_above_hull_meV_per_atom": 0, "magnetic_order": "none"}, "notes_on_the_results": {"notes": ["The values aren't for the structure given, but for the one to which it relaxes again in PBEsol without spin–orbit coupling, where its volume is 2.4% smaller.", "The anisotropic transition temperature is from equations that let the gap vary over the Fermi surface, and follow the density of states away from the Fermi level. At a quarter of that temperature, the middle 90% of the states at the Fermi level have gaps of 0.29 to 0.40 meV, a spread of 33% of their mean.", "With an eighth of the points on the mesh for the Fermi surface, λ comes out within 1%, and the transition within 0.1 K. The full mesh's density of states is within 3% of the converged one. The phonons' own mesh wasn't refined. The phonons were calculated directly at none of the wavevectors that would double the primitive cell, so an instability there could be missed."]}, "run_times": {"this_property": ["PBEsol single point (4 atoms, 5×5×5 k-mesh): 5 s on 4 vCPUs (AMD EPYC).", "PBEsol relaxation, 2 runs (4 atoms): 6 s (8×8×8 k-mesh, 4 steps) and 10 s (15×15×15 k-mesh, 5 steps) on 4 vCPUs (AMD EPYC).", "PBEsol+SOC DFPT electron–phonon coupling with its ground state, Boltzmann resistivity and Eliashberg equations (4 atoms, 9×9×9 k-mesh, 3×3×3 q-mesh, 26×26×26 fine k- and q-mesh): 5.7 min on 60 vCPUs (Intel Xeon).", "Together these used 5.7 vCPU-hours."]}}